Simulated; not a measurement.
{"formula": "NbFeSb", "space_group": "F-43m", "property": "band gap under pressure", "method": {"name": "r²SCAN, from cells of slightly less and more volume with the shape and atoms relaxed, at 0 K", "program": "dft", "known_error": "In our tests of r²SCAN on nine mostly stiff crystals without moments, the gap's dE/d ln V was on average 1.0 eV from the measured one and its dE/dP 7 meV per GPa, though a soft crystal's error per GPa can be many times that."}, "notes": ["The slopes leave out spin–orbit coupling, which can change them."], "caution": "Some of these results are doubtful; see the notes after them.", "values": {"gap_slope_with_pressure_meV_per_GPa": 0.7, "gap_slope_with_log_volume_eV": -0.13, "least_direct_gap_slope_with_log_volume_eV": -1.93, "hydrostatic_bulk_modulus_GPa": 179}, "structure": {"cell": {"a": 5.925}, "sites": [["Nb", "4a", 0, 0, 0], ["Fe", "4c", 0.25, 0.25, 0.25], ["Sb", "4b", 0.5, 0.5, 0.5]], "relaxed_in": "r²SCAN", "starting_structure": "a calculated one from the Materials Project"}, "ground_state": {"method": "r²SCAN", "program": "dft", "energy_above_hull_meV_per_atom": 0, "band_gap_eV": 0.74, "band_gap_with_spin_orbit_eV": 0.74, "magnetic_order": "none"}, "notes_on_the_results": {"notes": ["With 2% less and more volume (steps of 0.02 in ln V), and the shape and atoms relaxed, the pressure changes by +3.74 and −3.42 GPa, which is a bulk modulus of 179 GPa.", "The r²SCAN gap changes by +2 meV when squeezed and by −3 meV when stretched, so dE/d ln V is −0.13 eV and dE/dP is 0.7 meV per GPa.", "The least direct gap changes by +39 meV when squeezed and by −38 meV when stretched, so its dE/d ln V is −1.93 eV and its dE/dP is 10.8 meV per GPa.", "A slope of under 1 eV in the volume is within the method's error, so even its sign is unsure.", "The remaining notes are on the crystal's structure and ground state.", "Without spin–orbit coupling, a narrow gap in r²SCAN of a compound of Sb, Te, Hg or Tl can be too wide as well as too narrow."]}, "run_times": {"this_property": ["r²SCAN relaxation in a fixed cell, 3 runs (3 atoms, 9×9×9 k-mesh, 1 step): 3 to 4 s each on 4 vCPUs (AMD EPYC), summing to 11 s.", "r²SCAN single point with band energies, 3 runs (3 atoms, 432 k-points, bands at 34 k-points): 2 to 3 s each on 4 vCPUs (AMD EPYC), summing to 7 s.", "Together these used 72 vCPU-seconds."]}}